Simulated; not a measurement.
{"formula": "PN2H", "space_group": "P2/c", "property": "lattice thermal conductivity", "of": {"temperature_K": 600}, "method": {"name": "the phonons' Boltzmann equation with three-phonon, four-phonon and isotope scattering, and wave-like tunnelling between branches, on forces from r²SCAN", "program": "The DFT code, phono3py 4.13 and FourPhonon 1.3, with our own scripts for the force constants", "known_error": "In our tests near 300 K, some in PBEsol, crystals that were too anharmonic for this method or had imaginary modes came out at 0.3 to 4 times the measured value."}, "notes": ["The crystal is taken as perfectly ordered, and any mixing of its elements on one kind of site, as in a solid solution, would usually lower the conductivity, and greatly if their masses differ widely.", "An element's sites are numbered in the order in which the structure lists them.", "Wavevectors q are in the reciprocal axes of the conventional cell.", "The remaining notes are on the crystal's structure and ground state.", "A real form can lie above another if it is made at high pressure or temperature. DFT can also misrank two forms, as r²SCAN puts rutile above anatase, and hcp Co above bcc.", "The gap in r²SCAN is typically 20 to 30% too narrow, by our tests."], "caution": "Some of these results are doubtful; see the notes after them.", "structure": {"cell": {"a": 7.924, "b": 4.845, "c": 8.207, "beta": 108.64}, "sites": [["P", "4g", 0.182, 0.1884, 0.3824], ["P", "4g", 0.3177, 0.2934, 0.7679], ["N", "2e", 0, 0.2797, 0.25], ["N", "2f", 0.5, 0.8022, 0.25], ["N", "4g", 0.1654, 0.2832, 0.5726], ["N", "4g", 0.245, 0.1246, 0.8976], ["N", "4g", 0.3382, 0.3805, 0.3401], ["H", "4g", 0.0374, 0.3053, 0.5716], ["H", "4g", 0.46, 0.2909, 0.3677]], "relaxed_in": "r²SCAN", "starting_structure": "a calculated one from the Materials Project"}, "values": {"conductivity_W_per_m_K": null}, "ground_state": {"method": "r²SCAN", "program": "dft", "energy_above_hull_meV_per_atom": 9, "magnetic_order": "none"}, "notes_on_the_results": {"notes": ["The conductivity isn't settled, since the calculation gives its phonons a mean width of 77.0% of their frequencies, counting none as over 100%, which is too wide for the method, whose limit is 8%. That width may be the method's error, since the crystal has stiff bonds, with phonons up to 3496 cm⁻¹, and where such bonds swing, as in a molecular ion, this method can overstate four-phonon scattering. Without four-phonon scattering, whose calculated rates are unsure once they are so high, the mean width would be 5.2%. The fitted force constants give no imaginary phonon.", "The solution itself came to 0.67 W/(m K), as a mean over directions. That and the figures below may be far off, and count as no values. In our tests, crystals that were too anharmonic mostly came out at 0.4 to 0.9 times their measured conductivities, but CuI at 4 times. The force constants were fitted to the forces in 70 randomly displaced supercells, with Born charges found by perturbation theory with r²SCAN.", "By direction, the solution came to 1.07 W/(m K) along a, 0.48 along b and 0.49 along c, and its principal values are 0.45, 0.48 and 1.07. The lowest lies 5° from the normal to a and b.", "The heat capacity is 3.23 MJ/(m³ K). In displacements as large as classical thermal motion's, the cubic forces are 17% of the harmonic ones. The strongest bonds set that figure, which says little of a loosely held atom. Over all the modes, most of which carry little heat, the phonons' widths are on average 77.0% of their frequencies, and would be 5.2% without four-phonon scattering. Four-phonon collisions make 78% of the scattering of those that carry the heat.", "Half of the heat is carried by phonons below 911 cm⁻¹, and nine tenths below 1373, in a spectrum that reaches 3496 and whose widest gap runs from 1434 to 3445. Half is carried by free paths of over 0.24 nm, in modes that hold 2.5% of the heat capacity. Half is carried by phonons that are faster than 2.3 km/s, and half by those that live longer than 0.12 ps. These medians follow whichever modes still carry the heat, so more scattering can raise them. Those figures are of the mean over directions. In the worst one, half of the heat is carried by modes that hold 0.78% of the heat capacity, and the carriers' velocities have a median component that way of 2.1 km/s, and their lifetimes a median of 0.12 ps. In the best, those are 1.2%, 1.8 km/s and 0.12 ps.", "By frequency, in steps of 200 cm⁻¹ from zero, the shares of the heat are 25, 2, 1, 6, 27, 6 and 28%, with 3% above 1400. By branch, counted from the lowest at each wavevector, the first 6 carry 16, 4, 2, 2, 0 and 0%, and the other 90 together 75%.", "These are the 8 modes with the largest shares of the heat on this mesh of 175 wavevectors, each with its number of equivalent wavevectors, its frequency, speed and lifetime, and their joint share: branch 1 at q = (1/5, 0, −1/5), ×2, 52 cm⁻¹, 5.0 km/s, 0.71 ps, 9.1%; branch 1 at q = (0, 0, 1/5), ×2, 38 cm⁻¹, 4.7 km/s, 0.30 ps, 3.1%; branch 73 at q = (0, 0, 1/5), ×2, 1188 cm⁻¹, 5.1 km/s, 0.31 ps, 1.4%; branch 1 at q = (1/5, 0, −2/5), ×2, 82 cm⁻¹, 4.7 km/s, 0.15 ps, 1.3%; branch 86 at q = (1/5, 0, −1/5), ×2, 1373 cm⁻¹, 7.6 km/s, 0.15 ps, 1.2%; branch 2 at q = (0, 0, 1/5), ×2, 41 cm⁻¹, 4.4 km/s, 0.11 ps, 1.1%; branch 69 at q = (1/5, 0, 0), ×2, 944 cm⁻¹, 5.5 km/s, 0.12 ps, 0.8%; branch 2 at q = (2/5, 0, −2/5), ×2, 112 cm⁻¹, 4.3 km/s, 0.12 ps, 0.8%. The modes nearest Γ also stand for the longer waves that the mesh misses, so their shares, and those of the lowest frequencies, depend on the mesh. The four-phonon rates are sampled at random, so the lifetime and share of a mode that is scattered mostly that way can be far off.", "It would be the same with one isotope of each element, and the same by relaxation times. Tunnelling between modes gives 92% of it, or 0.62 W/(m K), which is left out of the shares of the heat above. In grains of 100 nm, whose walls scatter every phonon, it is 0.67 W/(m K), or 100% as much. That includes 0.62 W/(m K) of tunnelling, which was calculated again with the walls' scattering added to the modes' widths. Of the heat in those grains, tunnelling aside, half is carried below 912 cm⁻¹ and nine tenths below 1373, and the lowest three branches carry 22%. With tunnelling, the conductivity within such a grain is 1.07 W/(m K) along a, 0.48 along b and 0.49 along c. Tunnelling isn't calculated again for the mean value with one isotope of each element, but is held at 0.62 W/(m K). No value is given without four-phonon scattering, since it came out over three times as high or unphysical, as can happen where a mode has almost no three-phonon decay on the mesh.", "By the fitted force constants, the lowest optical mode at Γ is 91 cm⁻¹, with 58% of its kinetic energy on N (25% on N4 and 11% on N2) and 40% on P (24% on P1 and 16% on P2); and the lowest mode of the waves that double the cell, at q = (1/2, 0, 0), is 68 cm⁻¹, with 47% of its kinetic energy on H (46% on H2), 28% on P (17% on P2 and 11% on P1) and 25% on N. A mode can be low because its atoms are heavy, so these shares needn't show which atom is held most loosely.", "At 600 K its phonons are strongly damped. Heat then also shifts their frequencies, which is left out, and can change the value by a third or more. The widths and the four-phonon share may be too high, and the conductivity too low, since the crystal has stiff bonds, with phonons up to 3496 cm⁻¹, and where such bonds swing, as in a molecular ion, this method can overstate four-phonon scattering. Hydrogen's zero-point motion is large, and its effect on the force constants is left out. In our test, r²SCAN gave LiH 1.5 times its measured conductivity, and NaH 3 times a pressed pellet's.", "A separate calculation of its harmonic spectrum, by frozen waves, found no imaginary mode at its own wavevectors.", "The remaining notes are on the crystal's structure and ground state.", "The crystal lies 9 meV per atom above another structure of this formula, one from the Materials Project in space group P2_12_12_1."]}, "run_times": {"this_property": ["Drawing of randomly displaced supercells: 5 s on 4 vCPUs (AMD EPYC).", "r²SCAN single point, 74 runs: from 5 s (96 atoms, 4 k-points) to 23 s (160 atoms, 2×2×2 k-mesh) on 16 vCPUs (AMD EPYC), summing to 13 min.", "r²SCAN DFPT permittivity and Born charges with their ground state (32 atoms, 32 k-points, further k-points of its own for the field's response): 13 s on 16 vCPUs (AMD EPYC).", "phono3py and FourPhonon, phonon Boltzmann transport with three-phonon scattering and randomly sampled four-phonon processes, after a fit of force constants to given forces (32 atoms, 175 three-phonon q-points): 15 min on 16 vCPUs (AMD EPYC).", "Together these used 7.6 vCPU-hours."]}}